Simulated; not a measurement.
{"formula": "KFeO2", "space_group": "Pbca", "property": "electric field gradients and quadrupole couplings", "method": {"name": "r²SCAN+U (U = 2.5 eV on Fe)", "program": "dft", "known_error": "In our tests on 74 crystals, none a known magnet or with a U, 83 quadrupole couplings lay typically 10% from the measured ones, but small ones can be far off, and in four salts with nearly degenerate d orbitals Fe's Mössbauer splittings were mostly 1.6 to 3 times too large."}, "notes": ["The gradients are for atoms at rest. Vzz is the tensor's principal value of largest size. A coupling is the size of eQVzz/h, for the isotope's tabulated quadrupole moment Q (Stone, IAEA, INDC(NDS)-0833, 2021). A site's number counts its element's sites in the structure's order.", "The gradients are those of the magnetic state, whose order, uneven filling of the orbitals or slight distortion can give a site a gradient or an asymmetry that the structure's symmetry forbids. Where it makes a site's atoms differ, the largest is given. An NQR line leaves out the hyperfine field of that order, which would split it.", "The remaining notes are on the crystal's structure and ground state.", "In our tests on oxides, the gap in r²SCAN with a U missed measured ones by 0.5 eV on average, and was about as often too wide as too narrow.", "r²SCAN+U can choose the wrong magnetic order, or give one to a crystal that really has none."], "caution": "Some of these results are doubtful; see the notes after them.", "values": {"sites": {"K1": {"Vzz_1e21_V_per_m2": 1.65, "asymmetry": 0.7, "Vzz_axis": "at 38° to its shortest bond (to O)", "isotope": "39K", "quadrupole_coupling_size_MHz": 2.41, "highest_NQR_line_MHz": 1.3}, "K2": {"Vzz_1e21_V_per_m2": -1.73, "asymmetry": 0.86, "Vzz_axis": "at 61° to its shortest bond (to O)", "isotope": "39K", "quadrupole_coupling_size_MHz": 2.52, "highest_NQR_line_MHz": 1.41}, "Fe1": {"Vzz_1e21_V_per_m2": 1.24, "asymmetry": 0.97}, "Fe2": {"Vzz_1e21_V_per_m2": 1.22, "asymmetry": 0.63}, "O1": {"Vzz_1e21_V_per_m2": 3.78, "asymmetry": 0.05, "isotope": "17O", "quadrupole_coupling_size_MHz": 2.34, "highest_NQR_line_MHz": 0.702}, "O2": {"Vzz_1e21_V_per_m2": 4.11, "asymmetry": 0.09, "isotope": "17O", "quadrupole_coupling_size_MHz": 2.55, "highest_NQR_line_MHz": 0.763}, "O3": {"Vzz_1e21_V_per_m2": 4.19, "asymmetry": 0.17, "isotope": "17O", "quadrupole_coupling_size_MHz": 2.59, "highest_NQR_line_MHz": 0.773}, "O4": {"Vzz_1e21_V_per_m2": 3.71, "asymmetry": 0.13, "isotope": "17O", "quadrupole_coupling_size_MHz": 2.3, "highest_NQR_line_MHz": 0.686}}}, "structure": {"cell": {"a": 5.59, "b": 11.221, "c": 15.939}, "sites": [["K", "8c", 0.2037, 0.2336, 0.1831], ["K", "8c", 0.2411, 0.0141, 0.5603], ["Fe", "8c", 0.22, 0.2357, 0.4349], ["Fe", "8c", 0.265, 0.5091, 0.8104], ["O", "8c", 0.0567, 0.5219, 0.2136], ["O", "8c", 0.0689, 0.6974, 0.0127], ["O", "8c", 0.1441, 0.5922, 0.3982], ["O", "8c", 0.1734, 0.167, 0.8415]], "relaxed_in": "r²SCAN+U (U = 2.5 eV on Fe)", "starting_structure": "a measured one from the Crystallography Open Database"}, "ground_state": {"method": "r²SCAN+U", "program": "dft", "energy_above_hull_meV_per_atom": 0, "magnetic_order": "antiferromagnetic"}, "notes_on_the_results": {"notes": ["Where the asymmetry is near 1, Vzz's sign and axis say little."]}, "run_times": {"this_property": ["r²SCAN+U single point with electric field gradients (64 atoms, 48 k-points, spin-polarised): 5.0 min on 16 vCPUs (Intel Xeon)."]}}